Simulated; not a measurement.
{"formula": "C16H20Br4CdN6O8", "space_group": "P-1", "property": "effective masses", "method": {"name": "r²SCAN+rVV10 without spin–orbit coupling or phonons, as the bare bands' conductivity masses, averaged over each edge's carriers at 300 K", "program": "The DFT code and BoltzTraP2 26.3.1", "known_error": "We have no test on bands as narrow as its holes', whose masses depend strongly on the functional, and whose real carriers often hop as small polarons, while in our tests the electrons' masses of 12 semiconductors were 8% off HSE06's."}, "notes": ["A carrier's mass is the harmonic mean over directions.", "The distance to the next band is the least at one k-point, among the states within 0.1 eV of the edge.", "Values are capped at 50 mₑ. A heavier mass is only rough, and the interpolation's noise can make it far too light.", "Coordinates of k are in the reciprocal axes of the conventional cell.", "The remaining notes are on the crystal's structure and ground state.", "The gap in r²SCAN+rVV10 is typically 20 to 30% too narrow, by our tests."], "values": {"electron_mass_mₑ": 2.1, "electron_masses_by_direction_mₑ": {"at 2° from b": 0.74, "at 6° from the normal to the bc plane": 10, "at 7° from the normal to the ab plane": "over 50"}, "electron_mass_within_layers_mₑ": 1.6, "electron_density_of_states_mass_mₑ": 4.2, "effective_density_of_conduction_states_at_300_K_per_cm3": 2.2e+20, "conduction_bottom_at": "zone-boundary point k = (0.5, 0, −0.5)", "distance_to_the_next_conduction_band_eV": 0.13, "hole_mass_mₑ": 4.7, "hole_masses_by_direction_mₑ": {"at 5° from b": 2.3, "at 19° from [1−11]": 6.2, "at 9° from [10−1]": 31}, "hole_mass_within_layers_mₑ": 3.6, "hole_density_of_states_mass_mₑ": 6.7, "effective_density_of_valence_states_at_300_K_per_cm3": 4.4e+20, "valence_top_at": "zone-boundary point k = (0.5, 0, −0.5)", "distance_to_the_next_valence_band_eV": 0.01}, "structure": {"cell": {"a": 8.553, "b": 9.072, "c": 9.118, "alpha": 74.34, "beta": 83.51, "gamma": 62.53}, "sites": [["Cd", "1a", 0, 0, 0], ["C", "2i", 0.1753, 0.7558, 0.3341], ["C", "2i", 0.1816, 0.2489, 0.8166], ["C", "2i", 0.2666, 0.1625, 0.0463], ["C", "2i", 0.3417, 0.6226, 0.4238], ["C", "2i", 0.3924, 0.4486, 0.446], ["C", "2i", 0.427, 0.4863, 0.9739], ["C", "2i", 0.4494, 0.673, 0.4794], ["C", "2i", 0.4711, 0.2974, 0.0202], ["O", "2i", 0.0355, 0.8152, 0.4062], ["O", "2i", 0.0467, 0.6856, 0.7101], ["O", "2i", 0.1538, 0.8806, 0.8026], ["O", "2i", 0.1945, 0.7939, 0.1928], ["N", "2i", 0.1662, 0.1504, 0.9531], ["N", "2i", 0.2846, 0.3202, 0.8209], ["N", "2i", 0.3376, 0.2636, 0.969], ["H", "2i", 0.0463, 0.7304, 0.5986], ["H", "2i", 0.1171, 0.8018, 0.7764], ["H", "2i", 0.1098, 0.9817, 0.7161], ["H", "2i", 0.1379, 0.5673, 0.732], ["H", "2i", 0.1168, 0.2675, 0.7135], ["H", "2i", 0.2888, 0.101, 0.1662], ["H", "2i", 0.3013, 0.5611, 0.023], ["H", "2i", 0.4122, 0.5317, 0.8499], ["H", "2i", 0.4046, 0.7758, 0.0302], ["H", "2i", 0.4826, 0.2472, 0.1435], ["Br", "2i", 0.2358, 0.3849, 0.3786], ["Br", "2i", 0.3754, 0.9094, 0.4529]], "relaxed_in": "r²SCAN+rVV10", "starting_structure": "a measured one from the Crystallography Open Database"}, "ground_state": {"method": "r²SCAN+rVV10", "program": "dft", "energy_above_hull_meV_per_atom": 267, "magnetic_order": "none"}, "notes_on_the_results": {"notes": ["Electrons, whose edge lies at the zone-boundary point k = (0.5, 0, −0.5): 0.74 mₑ at 2° from b, 10.1 at 6° from the normal to the bc plane and 91 at 7° from the normal to the ab plane, with a harmonic mean of 2.05. Within the layers the mass runs from 0.87 mₑ at 22° from [110] to 14.9 at 15° from [1−11], with a harmonic mean of 1.65. Their density-of-states mass, with all bands and valleys, is 4.24 mₑ. At the edge's own wavevector, the next band lies 0.24 eV higher. Among the states within 0.1 eV of the edge, that vertical distance falls to about 0.13 eV."]}, "run_times": {"this_property": ["r²SCAN+rVV10 single point with band energies, 5 runs (55 atoms, 3×3×3 k-mesh): from 31 s (bands at 58 k-points) to 74 s (bands at 272 k-points) on 16 vCPUs (AMD EPYC), summing to 4.7 min.", "BoltzTraP2, band interpolation and Boltzmann transport (55 atoms, 5 bands, 581 irreducible k-points): 9 s on 4 vCPUs (AMD EPYC).", "Together these used 76 vCPU-minutes."]}}